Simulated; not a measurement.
{"formula": "GaN", "space_group": "F-43m", "property": "self-trapping of a carrier as a small polaron", "of": {"carrier": "hole"}, "method": {"name": "r²SCAN supercell at one k-point, searched from several distortions in PBEsol, with the carrier's self-interaction avoided by taking its energy from an orbital of the distorted, neutral cell and its forces from a run with a twentieth of it", "program": "VASP 6.6.1, with our DFT code for the permittivities", "known_error": "In 34 cases in oxides and halides, of which only three were free holes, it agreed with measurement on whether a carrier traps itself."}, "notes": ["A starting distortion around a single atom was calculated for N and Ga.", "The remaining notes are on the crystal's structure and ground state.", "The gap in r²SCAN is typically 20 to 30% too narrow, by our tests."], "structure": {"cell": {"a": 4.498}, "sites": [["Ga", "4a", 0, 0, 0], ["N", "4c", 0.25, 0.25, 0.25]], "relaxed_in": "r²SCAN", "starting_structure": "a calculated one from the Open Quantum Materials Database"}, "values": {"trapping_energy_eV": 0.0}, "ground_state": {"method": "r²SCAN", "program": "our DFT code", "energy_above_hull_meV_per_atom": 7, "magnetic_order": "none"}, "repeats": [{"of": "the study of self-trapping", "report": ["Self-trapping wasn't repeated, since no localised state was found."]}], "notes_on_the_results": {"notes": ["The supercell has 54 atoms, and its images lie 9.5 Å apart. In that cell, at one mean-value k-point, away from Γ, VASP relaxed two starting distortions with PBEsol, in which none bound the hole, and then the likeliest of them with r²SCAN. In r²SCAN, at that k-point, the undistorted cell's highest filled orbital is 76% on N and 24% on Ga, counting only what lies within spheres about the atoms.", "No self-trapped hole was found. From the likeliest starting structure it spread too far to count as localised in both functionals, even when the forces that it exerts on the atoms were artificially increased. So the trapping energy is given as 0. A large polaron, wider than the cell, isn't ruled out.", "The remaining notes are on the crystal's structure and ground state.", "The crystal lies 7 meV per atom above another structure of this formula, one from the Materials Project in space group P6_3mc."]}, "run_times": {"this_property": ["Our DFT code, r²SCAN single point (2 atoms, 7×7×7 k-mesh): 3 s on 4 vCPUs (Intel Xeon 6975P-C).", "Our DFT code, r²SCAN DFPT Γ-point phonons, permittivity and Born charges with their ground state (2 atoms, 9×9×9 k-mesh, 9×9×9 k-mesh for the density and further k-points of its own for the field's response): 14 s on 4 vCPUs (Intel Xeon Platinum 8124M).", "pydefect, finite-size charge corrections: 2 s on 4 vCPUs (AMD EPYC)."]}}